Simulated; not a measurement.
{"formula": "NaPaOSe2", "space_group": "Cmcm", "property": "orbital make-up of the electronic states", "method": {"name": "r²SCAN, with Löwdin's projections of the states", "program": "our DFT code", "known_error": "In our tests on 61 crystals, our DFT code and VASP agreed within 0.05 eV on a centre and 1 point on a share nine times in ten, but another choice of orbitals often changes a share by 10 to 60% of itself, and typically moves a centre by 0.1 eV, or by 0.3 for an early metal's d and 0.7 for a metal's p."}, "notes": ["Our DFT code projects the states on free atoms' orbitals, made orthogonal by Löwdin's method, and our own script averages over energy, so counts and shares are approximate.", "A shell's centre is the mean energy of the middle 80% of its filled states, over all its element's atoms, and its marks are the means around their 10% and 90% points. Its count includes its share of the bonds, so a formally empty shell has one too.", "What a shell has below the lowest energy that is counted, as in the 2s bands of N, O and F, is left out, so its count can be short.", "Energies are from the valence-band top, and states are counted down to −12 eV. A shell may have gaps between its marks, so its centre is a mean and needn't be a level. Weight in a distant band can pull a mark far out, and the centre too.", "In reality the 5f states of Pa are much changed by spin–orbit coupling and by correlation, which are left out, so their figures are only a rough guide.", "The shares of the highest filled and the lowest empty state are means over any states that are degenerate with them. Those within 0.3 eV can differ, since a flatter band nearby can outweigh that state.", "The rest of the states lies in shells that aren't named, such as most elements' outer s, or in no orbital, as between the atoms. Most metals' empty p shells aren't projected on, so their neighbours' counts and shares take in part of that weight.", "The d shell of Pa is wide enough to take in part of the neighbours' states, so its weight in the filled states can be too high.", "These states are calculated without spin–orbit coupling, which would split Se 4p.", "The remaining notes are on the crystal's structure and ground state.", "Few compounds of Pa have been made, so a missing competing phase is likelier than usual.", "The gap in r²SCAN is typically 20 to 30% too narrow, by our tests.", "With spin–orbit coupling a gap in r²SCAN is usually too narrow, so it needn't be nearer the real one than the gap without."], "values": {"filled_shells": {"Pa 6d": {"electrons_per_atom": 2.0, "centre_eV": -3.64, "lower_mark_eV": -7.3, "upper_mark_eV": -1.4}, "Pa 5f": {"electrons_per_atom": 1.6, "centre_eV": -2.19, "lower_mark_eV": -4.6, "upper_mark_eV": -0.6}, "O 2p": {"electrons_per_atom": 4.5, "centre_eV": -4.19, "lower_mark_eV": -5.2, "upper_mark_eV": -2.4}, "Se 4p": {"electrons_per_atom": 4.5, "centre_eV": -1.98, "lower_mark_eV": -3.7, "upper_mark_eV": -0.7}}, "shares_within_0.3_eV_of_the_valence_band_top_percent": {"Se 4p": 74, "Pa 5f": 18, "O 2p": 3, "Pa 6d": 2, "the rest": 3}, "shares_within_0.3_eV_of_the_conduction_band_bottom_percent": {"Pa 5f": 91, "Pa 6d": 3, "Se 4p": 3, "the rest": 2}, "shares_of_the_highest_filled_state_percent": {"Se 4p": 75, "Pa 5f": 18, "O 2p": 3, "Pa 6d": 1, "the rest": 3}, "shares_of_the_lowest_empty_state_percent": {"Pa 5f": 82, "Pa 6d": 9, "Se 4p": 5, "the rest": 4}}, "structure": {"cell": {"a": 3.734, "b": 14.159, "c": 8.639}, "sites": [["Na", "4a", 0, 0, 0], ["Pa", "4c", 0, 0.2661, 0.25], ["O", "4c", 0, 0.8388, 0.25], ["Se", "8f", 0, 0.3519, 0.5596]], "relaxed_in": "r²SCAN", "starting_structure": "a calculated one from the Alexandria database"}, "ground_state": {"method": "r²SCAN", "program": "our DFT code", "energy_above_hull_meV_per_atom": 45, "magnetic_order": "none"}, "run_times": {"this_property": ["Our DFT code, r²SCAN single point with density of states (10 atoms, 147 k-points, 1,575-point k-mesh for the density of states): 37 s on 16 vCPUs (Intel Xeon)."]}}